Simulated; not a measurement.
{"formula": "Sc3Rh5B2", "space_group": "P4/mbm", "property": "pair of antisites", "of": {"defect": "Rh and Sc on each other's sites", "charge": 0}, "method": {"name": "r²SCAN supercell, relaxed in a fixed cell", "program": "dft", "known_error": "It wasn't checked against measurement; in our tests larger cells changed it by up to 0.52 eV, and may change it by more where the two atoms aren't neighbours or leave their sites."}, "notes": ["Two nearby atoms of unlike elements, from among B, Rh and Sc, were exchanged in a supercell of 60 atoms that repeats every 9.3 Å, and all atoms were relaxed in the fixed cell.", "An element's sites are numbered in the order in which the structure lists them."], "structure": {"cell": {"a": 9.447, "c": 3.091}, "sites": [["Sc", "2a", 0, 0, 0], ["Sc", "4g", 0.1747, 0.6747, 0], ["Rh", "2c", 0, 0.5, 0.5], ["Rh", "8j", 0.0714, 0.2231, 0.5], ["B", "4g", 0.3772, 0.8772, 0]], "relaxed_in": "r²SCAN", "starting_structure": "a measured one from the Crystallography Open Database"}, "values": {"energy_to_exchange_two_nearby_atoms_eV": 3.26}, "ground_state": {"method": "r²SCAN", "program": "dft", "energy_above_hull_meV_per_atom": 0, "magnetic_order": "none"}, "notes_on_the_results": {"notes": ["The cheapest pair that stays exchanged is Rh2–Sc1 (2.70 Å), whose exchange takes 3.26 eV.", "The mean distance to the atoms that were nearest to each site goes from 2.18 to 2.46 Å with Sc on Rh2's site (2 B) and from 2.70 to 2.66 Å with Rh on Sc1's site (1 Sc and 7 Rh, which end at 2.40 to 2.79 Å).", "A learned potential (PET-OMat) gave DFT its first guesses, and found no other low minimum by pushing the atoms around this pair, leaving aside any in which it goes back. Also relaxed: Rh1–Sc1 (4.97 Å), 0.47 eV higher; B–Rh1 (2.25 Å), 0.53 eV higher; Rh1–Sc2 (2.80 Å), 0.74 eV higher; B–Sc2 (4.21 Å), 1.59 eV higher. Part of that comparison is only on the relaxation's coarser k-points. B–Rh2 (2.18 Å), B–Sc2 (2.85 Å) and B–Sc2 (2.71 Å) don't count, since on relaxing one of the two atoms goes back to its own site. Further pairs were relaxed only with that potential, which puts Rh2–Sc2 (2.95 Å), Rh2–Sc2 (2.89 Å), B–Sc1 (3.75 Å) and 7 more higher, though it can misrank them."]}, "run_times": {"this_property": ["The learned potential PET-OMat, relaxations of a supercell with an antisite pair, 2 runs (60 atoms): 27 s (10 defect positions) and 62 s (8 defect positions) on 16 vCPUs.", "r²SCAN relaxation in a fixed cell, 10 runs (60 atoms, 3×3×3 k-mesh): from 71 s (5 steps) to 4.9 min (18 steps) on 16 vCPUs (AMD EPYC), summing to 21 min.", "r²SCAN single point, 19 runs: from 16 s (20 atoms, 540 k-points) to 4.8 min (60 atoms, 180 k-points) on 16 vCPUs (AMD EPYC), summing to 38 min.", "r²SCAN single point (20 atoms, 81 k-points): 16 s on 4 vCPUs (AMD EPYC).", "Together these used 16 vCPU-hours.", "Its runs, timed or not, include those on the perfect crystal."]}}